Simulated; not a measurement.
{"formula": "La8Ga2Al", "space_group": "Immm", "property": "plasma frequency and Fermi velocity", "method": {"name": "r²SCAN", "program": "The DFT code and BoltzTraP2 26.3.1", "known_error": "In our tests on 28 metals, its plasma frequencies missed the measured ones by 13% in the median and were mostly too high, most of all in the magnets Fe and FeSn, at 1.7 and 2.6 times the measured."}, "notes": ["BoltzTraP2 interpolated the bands from 1874 irreducible k-points. The sums over the Fermi surface are at 300 K, without spin–orbit coupling. The plasma frequency is Drude's, unscreened. All electrons are taken to have one mean free path λ, which isn't calculated. Correlations that make electrons heavier are left out."], "values": {"plasma_frequency_eV": 2.39, "rms_fermi_velocity_1e5_m_per_s": 2.42, "resistivity_times_mean_free_path_1e-16_ohm_m2": 22.8, "lowest_plasma_frequency_eV": 2.26, "highest_plasma_frequency_eV": 2.5, "resistivity_times_mean_free_path_along_best_axis_1e-16_ohm_m2": 21.9, "resistivity_times_mean_free_path_along_worst_axis_1e-16_ohm_m2": 23.7}, "structure": {"cell": {"a": 5.029, "b": 8.823, "c": 15.233}, "sites": [["La", "4g", 0, 0.3325, 0], ["La", "4i", 0, 0, 0.1439], ["La", "8l", 0, 0.2262, 0.3451], ["Ga", "4j", 0.5, 0, 0.3052], ["Al", "2b", 0, 0.5, 0.5]], "relaxed_in": "r²SCAN", "starting_structure": "a calculated one from the Alexandria database"}, "ground_state": {"method": "r²SCAN", "program": "dft", "energy_above_hull_meV_per_atom": 76, "magnetic_order": "none"}, "notes_on_the_results": {"notes": ["The plasma frequency is 2.50 eV along c, 2.40 along a and 2.26 along b, with a root mean square of 2.39. On their own k-mesh, these sums have 1.14 states per eV and atom at the Fermi level.", "The resistivity times λ is 21.9 × 10⁻¹⁶ Ω m² along c, 22.7 along a and 23.7 along b, with a harmonic mean of 22.8."]}, "run_times": {"this_property": ["r²SCAN single point with band energies, 10 runs (11 atoms, 135 k-points): from 12 s (bands at 50 k-points) to 57 s (bands at 937 k-points) on 16 vCPUs (AMD EPYC), summing to 4.9 min.", "BoltzTraP2, band interpolation and Boltzmann transport, 5 runs (11 atoms): from 3 s (12 bands, 290 irreducible k-points) to 18 s (12 bands, 1,874 irreducible k-points) on 4 vCPUs (Intel Xeon), summing to 34 s.", "Together these used 80 vCPU-minutes."]}}